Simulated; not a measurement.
{"formula": "GaP", "crystal": "GaP", "space_group": "F-43m", "property": "how much a point defect lowers the lattice thermal conductivity", "of": {"defect": "O on P's site", "site": "4c (0.25, 0.25, 0.25)", "charge": -1, "unpaired_electrons": 0, "guest's_distance_from_that_site_in_r²SCAN_Å": 0.8, "masses_amu": {"O": 16.0, "P": 31.0}, "1e20_per_cm3_as_percent_of_the_atoms": 0.2}, "series": ["Defects on P's site in GaP, at a charge of −1, as scatterers of heat", "O on P's site in GaP, at each charge, as a scatterer of heat", "O on P's site in different crystals, at a charge of −1, as a scatterer of heat"], "method": {"programs": "VASP 6.6.1 for the forces, phono3py 4.13 for three-phonon scattering and the Boltzmann equation, FourPhonon 1.3 for four-phonon scattering, and our own scripts for the sum over the three lowest branches, isotope scattering (by Tamura's formula), relaxations, force constants and T-matrix", "steps": ["The defect's spin and starting structure were taken from a separate search of ours in VASP, among several structures. By that search's energies in r²SCAN, set against HSE06's band edges, this is its stable charge for Fermi levels from 1.44 to 2.26 eV above the valence-band top, in a gap of 2.26 eV.", "It was relaxed in r²SCAN in supercells of 64 and 216 sites, and from r²SCAN's structure in HSE06 and in PBEsol in 64, each at that method's own lattice constants, in a uniform background charge. Since one k-point can distort a defect in the small supercell, r²SCAN relaxed it there with 4 symmetric ones, and the force that one alone then leaves was taken out of the other two methods' relaxations. Its distances and stretching constants are given for the large supercell in r²SCAN, and for the small one in the other two.", "In each of those, force constants were calculated for the guest and its first neighbours, and for any far-moved or spin-bearing atoms and their neighbours, by moves of ±0.02 Å, with symmetry used for equivalent atoms. In r²SCAN's small supercell that was done for the nearest 18 atoms, out to about the second neighbours, and every method takes the outer ones' part from there. HSE06 and PBEsol take the change from the small supercell to the large one from r²SCAN. Further out, to about 11 Å, the change in the force constants comes from the defect's strain and the pure crystal's third-order constants.", "Each phonon's rate of scattering is the T-matrix's, which holds to all orders for one defect in an endless crystal (after Mingo and others, 2010). It's averaged over the defect's orientations, multiplied by the concentration, and added to the phonon's other rates. A rate that is given for a frequency is a weighted mean over the phonons within about 12% of it, each scaled to it as the fourth power (or within about 20% and as the square, for the pure crystal's). So near a sharp resonance it can be far from the rate at that very frequency. Mass and bonds interfere, so their separate parts don't add up to the whole. A resonance here is a frequency at which one scattering channel's phase shift rises through an odd multiple of π/2, where that channel scatters as strongly as it can. It may be sharp or very broad, and is counted only if the shift goes on by at least 0.1π before it falls back. The shifts are found with the crystal's spectrum smoothed over about 0.2% of its highest frequency, so a resonance that needs a sharper feature of that spectrum, such as a flat band's edge, isn't counted. In 200 tests on coarser grids of frequencies and wavevectors, 96% gave the same result within 3%. In the others the lowest resonance moved by up to 60%, or was found on only one grid.", "The pure crystal was relaxed in each method, at 0 K and with no thermal expansion. HSE06's was relaxed in r²SCAN with the hybrid's change in the forces and stress added, as found in a supercell of 64 atoms.", "Its harmonic force constants come from moving each atom by ±0.02 Å, in r²SCAN in a supercell of 216 atoms. HSE06's and PBEsol's are those, plus the method's own difference from r²SCAN in 64 atoms. Each supercell has one k-point, away from Γ, and a cutoff of 420 eV. The host's Ga has its d shell in the PAW core. The dipoles' long-range part has VASP's Born charges in PBEsol, and the electronic permittivity in r²SCAN from our DFT code. It's multiplied by 1.02 in HSE06 and 0.89 in PBEsol, as fitted to their distant force constants.", "Its third- and fourth-order constants were fitted to the forces in small, randomly shaken supercells, in r²SCAN and in PBEsol. HSE06 has no fit of its own. It takes r²SCAN's, with the third order multiplied by 1.01, the ratio of the two methods' cubic forces in one shaken supercell.", "The conductivity is the lattice's alone, with three-phonon, four-phonon and natural isotope scattering, and is a mean over directions unless one is named. Relaxation times were summed over a mesh of 29,791 wavevectors, except in the three lowest branches, which our own script summed over 6,000 distinct ones that crowd towards Γ. There the three- and four-phonon rates are interpolated, with the three-phonon ones near Γ calculated on meshes two and four times as fine. For longer waves than were calculated, both are taken to fall as the square of the frequency. What the full solution of the Boltzmann equation adds to the relaxation times' result was taken from a mesh of 9,261 wavevectors, and the tunnelling between branches was added."], "known_error": "This method missed our pass mark against measurements at 300 K. For 11 impurities that give few free carriers, r²SCAN's added thermal resistivity is typically off by a factor of 1.6, either way, where the mark was 1.5. The worst three are off by 2.5 to 3, and the conductivity itself typically by 22%. Of 21 pairs of their samples that differ clearly, 15 are in the right order. A twelfth impurity gave no result. It's much worse for dopants that give free carriers. For five in Si, 3C-SiC and GaN, the measured added resistivity is typically four times r²SCAN's, and can be far more, probably because the carriers' own scattering is left out. So these values aren't those of a crystal with that many free carriers. The change in the force constants is cut off beyond the nearest atoms, in every method alike. Against r²SCAN's own forces for a frozen sound wave, on ten dopants, that put the bonds' part of the scattering off by about 10% in the middle of the acoustic band, and by a typical factor of 1.5 (2.7 at worst) at the lowest frequencies tested, either way. Against published calculations of 12 defects, r²SCAN's added resistivity is within 40% for nine. For three shallow dopants it's about two to four times smaller than theirs, which we haven't explained."}, "results": {"r²SCAN": {"mean_conductivity_at_300_K_without_free_carriers_W_per_m_K": {"pure": 103, "1e17 per cm³": 102, "1e18 per cm³": 95.4, "1e19 per cm³": 66.6, "1e20 per cm³": 26.8, "1e21 per cm³": 8.59}, "defects_per_cm3_that_lower_it_by": {"a tenth": 1.5e+18, "half": 2.2e+19}, "with_1e20_defects_per_cm3": {"fall_at_300_K_percent": 74, "added_thermal_resistivity_at_300_K_m_K_per_kW": 28, "conductivity_at_300_K_with_part_of_the_scattering_W_per_m_K": {"the change of mass alone": 98.6, "the change of the bonds alone": 25.4}, "other_conductivities_W_per_m_K": {"at 200 K": {"pure": 173, "with_defects": 35.1}, "at 400 K": {"pure": 71.1, "with_defects": 22.3}, "at 600 K": {"pure": 42.1, "with_defects": 17.1}, "with boundaries that limit free paths to 20 nm, at 300 K": {"pure": 8.03, "with_defects": 5.6}, "with boundaries that limit free paths to 100 nm, at 300 K": {"pure": 22.3, "with_defects": 10.6}, "with boundaries that limit free paths to 1000 nm, at 300 K": {"pure": 58.9, "with_defects": 16.1}}, "below_which_half_of_the_heat_is_carried_by_relaxation_times_at_300_K": {"frequency_THz": {"pure": 2.1}, "free_path_nm": {"pure": 770}}, "mean_scattering_rates_of_phonons_at_300_K_per_ns": {"0.5 THz": {"by_the_defects": 0.17, "by_their_mass_alone": 0.00041, "by_their_bonds_alone": 0.17, "in_the_pure_crystal": 0.77}, "1 THz": {"by_the_defects": 6.8, "by_their_mass_alone": 0.007, "by_their_bonds_alone": 6.9, "in_the_pure_crystal": 5.0}, "1.5 THz": {"by_the_defects": 170, "by_their_mass_alone": 0.039, "by_their_bonds_alone": 170, "in_the_pure_crystal": 3.6}, "2 THz": {"by_the_defects": 27, "by_their_mass_alone": 0.15, "by_their_bonds_alone": 31, "in_the_pure_crystal": 3.9}, "3 THz": {"by_the_defects": 65, "by_their_mass_alone": 1.4, "by_their_bonds_alone": 70, "in_the_pure_crystal": 28}, "4 THz": {"by_the_defects": 86, "by_their_mass_alone": 1.2, "by_their_bonds_alone": 98, "in_the_pure_crystal": 160}}}, "lowest_resonance": {"frequency_THz": 1.4}, "the_guest's_neighbours": [{"to": "2 Ga", "distance_Å": 1.93, "stretching_constant_eV_per_Å2": 7.9}, {"to": "1 Ga", "distance_Å": 2.06, "stretching_constant_eV_per_Å2": 2.7}, {"to": "1 Ga", "distance_Å": 2.95, "stretching_constant_eV_per_Å2": 0.2}], "P's_neighbours_in_the_pure_crystal": [{"to": "4 Ga", "distance_Å": 2.37, "stretching_constant_eV_per_Å2": 6.4}], "principal_stiffnesses_against_moving_that_atom_alone_eV_per_Å2": {"O": [2.3, 9.3, 17.3], "P in the pure crystal": [13.1, 13.1, 13.1]}}, "HSE06": {"mean_conductivity_at_300_K_without_free_carriers_W_per_m_K": {"pure": 113, "1e17 per cm³": 112, "1e18 per cm³": 105, "1e19 per cm³": 71.8, "1e20 per cm³": 27.0, "1e21 per cm³": 7.91}, "defects_per_cm3_that_lower_it_by": {"a tenth": 1.4e+18, "half": 2e+19}, "with_1e20_defects_per_cm3": {"fall_at_300_K_percent": 76, "added_thermal_resistivity_at_300_K_m_K_per_kW": 28, "conductivity_at_300_K_with_part_of_the_scattering_W_per_m_K": {"the change of mass alone": 108, "the change of the bonds alone": 25.7}, "other_conductivities_W_per_m_K": {"at 200 K": {"pure": 189, "with_defects": 34.5}, "at 400 K": {"pure": 78.3, "with_defects": 22.9}, "at 600 K": {"pure": 46.7, "with_defects": 17.8}, "with boundaries that limit free paths to 20 nm, at 300 K": {"pure": 8.41, "with_defects": 5.84}, "with boundaries that limit free paths to 100 nm, at 300 K": {"pure": 23.6, "with_defects": 11.1}, "with boundaries that limit free paths to 1000 nm, at 300 K": {"pure": 63.2, "with_defects": 16.7}}, "below_which_half_of_the_heat_is_carried_by_relaxation_times_at_300_K": {"frequency_THz": {"pure": 2.1}, "free_path_nm": {"pure": 840}}, "mean_scattering_rates_of_phonons_at_300_K_per_ns": {"0.5 THz": {"by_the_defects": 0.27, "by_their_mass_alone": 0.0004, "by_their_bonds_alone": 0.27, "in_the_pure_crystal": 0.75}, "1 THz": {"by_the_defects": 17, "by_their_mass_alone": 0.0068, "by_their_bonds_alone": 17, "in_the_pure_crystal": 4.4}, "1.5 THz": {"by_the_defects": 100, "by_their_mass_alone": 0.038, "by_their_bonds_alone": 100, "in_the_pure_crystal": 3.4}, "2 THz": {"by_the_defects": 24, "by_their_mass_alone": 0.14, "by_their_bonds_alone": 26, "in_the_pure_crystal": 3.5}, "3 THz": {"by_the_defects": 64, "by_their_mass_alone": 1.4, "by_their_bonds_alone": 69, "in_the_pure_crystal": 24}, "4 THz": {"by_the_defects": 86, "by_their_mass_alone": 1.3, "by_their_bonds_alone": 94, "in_the_pure_crystal": 120}}}, "lowest_resonance": {"frequency_THz": 1.3}, "the_guest's_neighbours": [{"to": "2 Ga", "distance_Å": 1.94, "stretching_constant_eV_per_Å2": 7.5}, {"to": "1 Ga", "distance_Å": 2.05, "stretching_constant_eV_per_Å2": 3.1}, {"to": "1 Ga", "distance_Å": 2.98, "stretching_constant_eV_per_Å2": 0.2}], "P's_neighbours_in_the_pure_crystal": [{"to": "4 Ga", "distance_Å": 2.37, "stretching_constant_eV_per_Å2": 6.7}], "principal_stiffnesses_against_moving_that_atom_alone_eV_per_Å2": {"O": [2.6, 10.3, 17.6], "P in the pure crystal": [13.5, 13.5, 13.5]}}, "PBEsol": {"mean_conductivity_at_300_K_without_free_carriers_W_per_m_K": {"pure": 98.3, "1e17 per cm³": 97.4, "1e18 per cm³": 90.7, "1e19 per cm³": 62.0, "1e20 per cm³": 26.9, "1e21 per cm³": 10.4}, "defects_per_cm3_that_lower_it_by": {"a tenth": 1.4e+18, "half": 2.1e+19}, "with_1e20_defects_per_cm3": {"fall_at_300_K_percent": 73, "added_thermal_resistivity_at_300_K_m_K_per_kW": 27, "conductivity_at_300_K_with_part_of_the_scattering_W_per_m_K": {"the change of mass alone": 93.8, "the change of the bonds alone": 26.2}, "other_conductivities_W_per_m_K": {"at 200 K": {"pure": 168, "with_defects": 36.9}, "at 400 K": {"pure": 66.4, "with_defects": 21.8}, "at 600 K": {"pure": 38.3, "with_defects": 16.2}, "with boundaries that limit free paths to 20 nm, at 300 K": {"pure": 8.13, "with_defects": 5.49}, "with boundaries that limit free paths to 100 nm, at 300 K": {"pure": 22.0, "with_defects": 9.86}, "with boundaries that limit free paths to 1000 nm, at 300 K": {"pure": 56.3, "with_defects": 15.0}}, "below_which_half_of_the_heat_is_carried_by_relaxation_times_at_300_K": {"frequency_THz": {"pure": 2.0}, "free_path_nm": {"pure": 760}}, "mean_scattering_rates_of_phonons_at_300_K_per_ns": {"0.5 THz": {"by_the_defects": 0.12, "by_their_mass_alone": 0.0005, "by_their_bonds_alone": 0.12, "in_the_pure_crystal": 0.88}, "1 THz": {"by_the_defects": 3.4, "by_their_mass_alone": 0.0086, "by_their_bonds_alone": 3.6, "in_the_pure_crystal": 3.4}, "1.5 THz": {"by_the_defects": 120, "by_their_mass_alone": 0.051, "by_their_bonds_alone": 120, "in_the_pure_crystal": 3.5}, "2 THz": {"by_the_defects": 56, "by_their_mass_alone": 0.22, "by_their_bonds_alone": 82, "in_the_pure_crystal": 5.6}, "3 THz": {"by_the_defects": 80, "by_their_mass_alone": 2.1, "by_their_bonds_alone": 80, "in_the_pure_crystal": 32}, "4 THz": {"by_the_defects": 87, "by_their_mass_alone": 1.6, "by_their_bonds_alone": 91, "in_the_pure_crystal": 110}}}, "lowest_resonance": {"frequency_THz": 1.5}, "the_guest's_neighbours": [{"to": "2 Ga", "distance_Å": 1.95, "stretching_constant_eV_per_Å2": 7.3}, {"to": "1 Ga", "distance_Å": 2.09, "stretching_constant_eV_per_Å2": 2.8}, {"to": "1 Ga", "distance_Å": 2.8, "stretching_constant_eV_per_Å2": 0.0}], "P's_neighbours_in_the_pure_crystal": [{"to": "4 Ga", "distance_Å": 2.37, "stretching_constant_eV_per_Å2": 6.5}], "principal_stiffnesses_against_moving_that_atom_alone_eV_per_Å2": {"O": [1.4, 8.7, 16.1], "P in the pure crystal": [12.5, 12.5, 12.5]}}}, "agreement": "At 300 K, 1e20 of these defects per cm³ lower the mean conductivity by 74% in r²SCAN, 76% in HSE06 and 73% in PBEsol. So the methods agree closely on the added resistivity, whose largest value is 1.04 times the smallest. Beside that of the P that it replaces, the guest's mean stiffness is 26% lower in r²SCAN, 25% lower in HSE06 and 30% lower in PBEsol. In every method the change of the bonds alone scatters more than that of mass. The lowest resonance is at 1.4 THz in r²SCAN, 1.3 THz in HSE06 and 1.5 THz in PBEsol.", "structure": {"host": {"cell_in_Å": {"r²SCAN": {"a": 5.467}, "HSE06": {"a": 5.463}, "PBEsol": {"a": 5.474}}, "sites_in_r²SCAN": [["Ga", "4a", 0.0, 0.0, 0.0], ["P", "4c", 0.25, 0.25, 0.25]], "starting_structure": "a measured one from the Crystallography Open Database"}, "the_guest's_place_in_r²SCAN_as_fractions_of_the_cell": [0.302, 0.123, 0.198], "nearby_atoms_in_r²SCAN_in_Å_from_the_guest_with_x_along_a_and_y_in_the_plane_of_a_and_b": [["O", 0.0, 0.0, 0.0], ["Ga", -1.45, -0.76, -1.01], ["Ga", 1.01, -0.76, 1.45], ["Ga", 0.49, 1.94, -0.49], ["Ga", -1.37, 2.22, 1.37], ["P", 2.5, -2.11, 0.24], ["P", -0.24, -2.11, -2.5], ["P", 2.28, 0.77, -2.28], ["P", -2.97, -2.04, 0.29], ["P", -0.29, -2.04, 2.97], ["P", -2.91, 0.67, -2.34], ["P", 2.34, 0.67, 2.91], ["Ga", 1.11, -3.45, -1.11], ["Ga", 3.76, -0.64, -1.13], ["Ga", 1.13, -0.64, -3.76], ["P", -2.85, 0.8, 2.85], ["P", 2.35, 3.37, 0.31], ["P", -0.31, 3.37, -2.35], ["Ga", -1.65, -3.44, 1.65]]}, "notes": {"on all the methods": ["These values are for this defect alone, spread at random, with no clusters or precipitates. The higher concentrations may be far more than the crystal can dissolve.", "A charged defect comes with free carriers or with other defects that balance its charge, and their own scattering is left out, as is any heat that carriers conduct. For a shallow dopant, the free carriers can scatter more than the dopant does.", "The charge's pull on the ions is included only within the supercell. In 16 tests in r²SCAN, carrying it on to 11 Å by Coulomb's law typically raised the added resistivity by about 10% (from −4 to +21%), so it's probably a little low here, unless other charges screen that pull. The rates at the lowest frequencies typically rose by half, and at most nearly threefold, while some others fell. In 56 more tests it moved the lowest resonance by over 10% in about a tenth, and at most by a factor of two.", "In r²SCAN the guest has moved 0.8 Å off the site of the P that it replaces, so it isn't a plain substitution.", "Spin–orbit coupling is left out.", "In r²SCAN, the added resistivity at 1e20 per cm³ changes by 0.33% without the finest mesh of wavevectors, by relaxation times, and by 0.57% if the second neighbours' own force constants come from the strain alone.", "In the small supercell, one k-point leaves a force of up to 0.11 eV/Å in r²SCAN on the structure that was relaxed with several. So the defect feels its periodic images strongly there, and the other methods' differences from r²SCAN are less sure.", "The pure crystal's own force constants and scattering rates were calculated once beforehand, in 113 core-hours, which the runs below leave out.", "VASP prints its BRMIX warning once in a charged cell's first, rough run, since that starts from neutral atoms' density. That one is harmless."], "on r²SCAN": ["An atom beside the defect is held so loosely that it would move by 0.17 Å (root mean square) along its softest direction at 300 K, against 0.08 Å in the pure crystal. Harmonic force constants describe that poorly, so these values are rough."], "on HSE06": ["An atom beside the defect is held so loosely that it would move by 0.17 Å (root mean square) along its softest direction at 300 K, against 0.08 Å in the pure crystal. Harmonic force constants describe that poorly, so these values are rough."], "on PBEsol": ["One distortion of the atoms around the defect is nearly unstable, with 4.3% of its stiffness in the pure crystal. Small errors in the force constants then matter much, so these values are rough."]}, "run_times": ["r²SCAN relaxation in VASP, 2 runs (64 to 216 atoms): 490 to 780 s each on 32 vCPUs (AMD EPYC, Intel Xeon).", "r²SCAN relaxation in VASP (64 atoms): 77 s on 16 vCPUs (AMD EPYC).", "r²SCAN force constants in VASP (64 atoms): 2,689 s on 16 vCPUs (AMD EPYC).", "the change in the force constants, and the supercell's stability, 8 runs: 1 to 2 s each on 4 vCPUs (AMD EPYC, Intel Xeon).", "r²SCAN force constants in VASP, 8 runs (216 atoms): 928 to 1,616 s each on 32 vCPUs (AMD EPYC, Intel Xeon).", "the change in the force constants, matched between the supercells, 3 runs: 1 to 2 s each on 4 vCPUs (Intel Xeon).", "the T-matrix, and the Boltzmann equation in phono3py, 3 runs: 366 to 479 s each on 16 vCPUs (AMD EPYC, Intel Xeon).", "the scattering's phase shifts, for any resonances, 3 runs: 81 to 100 s each on 16 vCPUs (AMD EPYC, Intel Xeon).", "HSE06 relaxation in VASP (64 atoms): 746 s on 16 vCPUs (AMD EPYC).", "HSE06 force constants in VASP, 2 runs (64 atoms): 1,668 to 2,921 s each on 16 vCPUs (AMD EPYC, Intel Xeon).", "PBEsol relaxation in VASP (64 atoms): 120 s on 16 vCPUs (Intel Xeon).", "PBEsol force constants in VASP (64 atoms): 455 s on 16 vCPUs (Intel Xeon)."]}